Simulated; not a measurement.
{"formula": "ZnInGaO4", "space_group": "R3m", "property": "point defect", "of": {"defect": "In on Zn's site"}, "method": {"name": "r²SCAN supercell at one k-point, searched from several starting structures in PBEsol, relaxed in VASP, given its energies by single points in our DFT code, corrected for its size, and set against HSE06's band edges, with VASP's changes of energy in a larger supercell of 175 atoms", "program": "VASP 6.6.1 for the supercells' structures, with our DFT code for their energies, our DFT code for the band edges and the permittivity, and pydefect 0.10.1 for the correction", "known_error": "This sort of defect wasn't checked systematically, but donors' levels deeper than 0.1 eV were 0.4 eV from measured ones on average, and anion vacancies' 0.6 eV; formation energies were 0.5 eV off for Schottky and Frenkel pairs, nearly all in halides, and a like calculation of neutral oxygen vacancies was 0.8 eV off; those tests had no larger supercell. All those tests but the oxygen vacancies' had VASP's energies for the supercells, and not our DFT code's. The cells weren't relaxed again in our DFT code, which would usually change the energies only slightly."}, "notes": ["Charges from +1 to −1 were calculated, in a supercell of 63 atoms whose images lie 9.9 Å apart. There, at one mean-value k-point, away from Γ, VASP relaxed nine defect structures with PBEsol, and then, with r²SCAN, the best at each charge that the defect held. A relaxation stops, often at its first step in the second functional, once it is predicted to gain under 4 meV more in the first or 8 meV in the second, and that gain is counted. One that runs out of steps may have up to 50 meV left. The size correction (after Kumagai and Oba) uses a static permittivity of 9.4 to 13.0 by axis.", "The remaining notes are on the crystal's structure and ground state.", "The gap of an oxide of Zn, Cd, In or tetravalent Sn in r²SCAN is often half the real one."], "caution": "Some of these results are doubtful; see the notes after them.", "values": {"host_band_gap_eV": 3.01, "stable_charges": [1, 0], "further_charges_may_be_stable": true, "transition_levels": [{"charges": "+1/0", "above_valence_band_eV": 2.98, "below_conduction_band_eV": 0.03, "kind": "shallow donor"}], "formation_energy_with_fermi_level_at_valence_band_top_eV": {"+1": -2.75, "0": 0.23}, "formation_energy_with_fermi_level_in_mid_gap_eV": -1.25, "growth_for_these_energies": {"favours_the_defect": "most", "chemical_potentials_from_elements_at_0_K_eV": {"In": 0.0, "Zn": -0.19}, "in_equilibrium_with": ["the phases into which the crystal would decompose, in its place", "elemental In", "solid In₂O₃ from the Materials Project", "solid ZnGa₂O₄ from the Materials Project"]}, "opposite_growth": {"chemical_potentials_from_elements_at_0_K_eV": {"In": -2.98, "Zn": -2.17}, "in_equilibrium_with": ["the phases into which the crystal would decompose, in its place", "O₂ gas at 1000 K and 1 bar", "solid ZnO from the Materials Project", "solid ZnGa₂O₄ from the Materials Project"], "adds_to_formation_energy_eV": 0.99}}, "structure": {"cell": {"a": 3.311, "c": 25.764}, "sites": [["Zn", "3a", 0, 0, 0], ["In", "3a", 0, 0, 0.2157], ["Ga", "3a", 0, 0, 0.4316], ["O", "3a", 0, 0, 0.0977], ["O", "3a", 0, 0, 0.3553], ["O", "3a", 0, 0, 0.5074], ["O", "3a", 0, 0, 0.9235]], "relaxed_in": "r²SCAN", "starting_structure": "a calculated one from the Materials Project"}, "ground_state": {"method": "r²SCAN", "program": "our DFT code", "energy_above_hull_meV_per_atom": 22, "magnetic_order": "none"}, "notes_on_the_results": {"notes": ["Aligned by the mean electrostatic potential, HSE06's valence-band top lies 0.96 eV below r²SCAN's, and its conduction-band bottom 0.29 eV above r²SCAN's, whose gap is 1.76 eV with the supercell's settings. Unless it is said below, a deep level stays put while those edges move, so its depth changes by that edge's shift.", "The formation energies and levels are from single points in our DFT code with r²SCAN, at the same k-point, on the structures that VASP relaxed: the perfect cell's and the defect's at a charge of +1. The elements' energies are our DFT code's too, as the chemical potentials are. The structures, the spins, the orbitals that decide which states count, the band masses and the changes in the larger supercell are VASP's. So are r²SCAN's own gap and band edges above.", "With r²SCAN, VASP also relaxed the states that are stable or nearly so in a larger supercell, of 175 atoms whose images lie 12.8 Å apart, and corrected them likewise. That changed their energies by −0.01 eV at +1. The results include those changes, while the structures and any other state's energy are the first cell's. Counting from the valence-band top, the first cell alone gave (+1/0) shallow, about 0.029 eV from the conduction-band bottom by a hydrogen-like model.", "The level (+1/0) is shallow: no deeper state of its electron was found by a search that began in PBEsol, and a hydrogen-like model with a calculated band mass of 0.23 free-electron masses binds it by roughly 0.029 eV.", "At a charge of +1, it has 5 O at 2.04 to 2.34 Å, where Zn had 5 O at 1.97 to 2.52 Å.", "These energies put the crystal 22 meV per atom above its competing phases of other formulas, which is within the functional's error, so it is taken as level with them, which narrows the chemical potentials' range or fixes them.", "At a charge of −1 each of the search's usual starting structures that settled in PBEsol left the extra electrons in its conduction band, which lies too low, or just below it, in an orbital that reaches far from the defect. In the perfect supercell, the best of nine other k-points puts the lowest empty level 1.12 eV higher than the usual one does. So four distorted starting structures were relaxed again at that k-point, whose total energies can't be set against the usual one's. None gave a settled structure with those electrons localised below the usual k-point's conduction band. A DX centre isn't ruled out.", "O₂ is taken as no richer than at 1000 K and 1 bar, and all else is at 0 K. With the Fermi level less than 2.75 eV above the valence-band top its energy is below zero, so it would form until it had pushed the Fermi level back.", "Only the nearest neighbours are listed, so longer bonds may be left out. HSE06 often makes so wide a gap too narrow, by a few tenths of an eV or, in the widest, by over 2 eV, so levels may lie further from one edge or both than is given, and one just inside the true gap may be missed. The edges' error also passes into the formation energies of charged states, and of those with a shallow or localised carrier."]}, "run_times": {"this_property": ["Our DFT code, r²SCAN single point, 3 runs: from 4 s (7 atoms, 121 k-points) to 30 s (63 atoms, 1 k-point, charged cell) on 4 vCPUs, summing to 48 s.", "Our DFT code, HSE06 single point with band energies (7 atoms, 121 k-points, bands at 3 k-points): 31 s on 16 vCPUs (AMD EPYC).", "Our DFT code, r²SCAN single point with band energies (7 atoms, 432 k-points, bands at 4 k-points): 5 s on 4 vCPUs (AMD EPYC).", "Our DFT code, r²SCAN DFPT Γ-point phonons, permittivity and Born charges with their ground state (7 atoms, 256 k-points, 256-point k-mesh for the density and further k-points of its own for the field's response): 15 s on 16 vCPUs (AMD EPYC).", "pydefect, finite-size charge corrections, 9 runs: 2 to 3 s each on 4 vCPUs (AMD EPYC), summing to 22 s.", "Its runs, timed or not, include those on the perfect crystal, and any on an element, but not those behind its hull of competing phases."]}}